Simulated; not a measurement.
{"formula": "RbGaCl3", "space_group": "P2_1/c", "property": "spin–orbit splittings at the band edges", "method": {"name": "r²SCAN with spin–orbit coupling", "program": "dft", "known_error": "In our tests on 11 semiconductors with no atom heavier than tellurium, r²SCAN's split-off energies were typically 5% under the measured ones (in Carrier and Wei, arXiv:cond-mat/0403409), while its gaps are usually too narrow, and its spin splittings have had only one test against measurement (Sakano et al., arXiv:1205.3005)."}, "notes": ["The bands, and so the gap, were made self-consistent with spin–orbit coupling, with no atom moved.", "The crystal has an inversion, which with time reversal keeps every level twofold, so no band's spins are split.", "Coordinates of k are in the reciprocal axes of the conventional cell.", "The remaining notes are on the crystal's structure and ground state.", "The gap of a halide in r²SCAN+rVV10 is typically 25 to 35% too narrow, by our tests."], "caution": "The crystal's structure or ground state is in some doubt; see the notes after the results.", "structure": {"cell": {"a": 7.102, "b": 8.535, "c": 12.013, "beta": 122.09}, "sites": [["Rb", "4e", 0.1917, 0.1328, 0.2458], ["Ga", "4e", 0.1344, 0.5976, 0.0633], ["Cl", "4e", 0.0361, 0.185, 0.9256], ["Cl", "4e", 0.319, 0.6831, 0.9719], ["Cl", "4e", 0.3763, 0.5226, 0.2689]], "relaxed_in": "r²SCAN+rVV10", "starting_structure": "a calculated one from the Open Quantum Materials Database"}, "values": {"r²SCAN_gap_without_the_coupling_eV": 4.59, "r²SCAN_gap_with_the_coupling_eV": 4.59, "valence_top_at": "Γ", "conduction_bottom_at": "zone-boundary point k = (0.5, 0, 0)", "valence_spin_splitting_meV": 0, "valence_spin_splitting_coefficient_α_eV_Å": 0, "conduction_spin_splitting_meV": 0, "conduction_spin_splitting_coefficient_α_eV_Å": 0}, "ground_state": {"method": "r²SCAN+rVV10", "program": "dft", "energy_above_hull_meV_per_atom": 12, "magnetic_order": "none"}, "notes_on_the_results": {"notes": ["Without the coupling, neither edge is a threefold level that lies clear of the other bands, so no split-off energy is given.", "The remaining notes are on the crystal's structure and ground state.", "The crystal lies 12 meV per atom above another structure of this formula, one built by analogy with a form of RbBeCl₃, in space group P-1."]}, "run_times": {"this_property": ["r²SCAN single point (20 atoms, 16 k-points): 31 s on 4 vCPUs (Intel Xeon).", "r²SCAN single point (20 atoms, 72 k-points): 12 s on 16 vCPUs (Intel Xeon).", "r²SCAN single point with band energies, 2 runs (20 atoms, 16 k-points): 12 s (bands at 37 k-points) and 14 s (bands at 51 k-points) on 16 vCPUs (AMD EPYC).", "r²SCAN+SOC single point with band energies (20 atoms, 16 k-points, with a search for the band edges over many further k-points): 25 s on 16 vCPUs (AMD EPYC).", "Together these used 19 vCPU-minutes."]}}